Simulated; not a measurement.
{"formula": "Ba6Sc2Al4O15", "space_group": "P2/c", "property": "point defect", "of": {"defect": "Mg on Sc's site"}, "method": {"name": "r²SCAN supercell at one k-point, searched from several starting structures in PBEsol, relaxed in VASP, given its energies by single points in our DFT code, corrected for its size, and set against HSE06's band edges", "program": "VASP 6.6.1 for the supercells' structures, with our DFT code for their energies, our DFT code for the band edges and the permittivity, and pydefect 0.10.1 for the correction", "known_error": "Twenty-four acceptors' levels were 0.26 eV from measured ones on average, and mostly too deep; formation energies were 0.5 eV off for Schottky and Frenkel pairs, nearly all in halides, and a like calculation of neutral oxygen vacancies was 0.8 eV off. All those tests but the oxygen vacancies' had VASP's energies for the supercells, and not our DFT code's. The cells weren't relaxed again in our DFT code, which would usually change the energies only slightly."}, "notes": ["Charges from +1 to −1 were calculated, in a supercell of 108 atoms whose images lie 9.7 Å apart. There, at one mean-value k-point, away from Γ, VASP relaxed ten defect structures with PBEsol, and then, with r²SCAN, the best at each charge that the defect held. A relaxation stops, often at its first step in the second functional, once it is predicted to gain under 4 meV more in the first or 8 meV in the second, and that gain is counted. One that runs out of steps may have up to 50 meV left. The size correction (after Kumagai and Oba) uses a static permittivity of 15 to 23 by axis.", "The remaining notes are on the crystal's structure and ground state.", "The gap in r²SCAN is typically 20 to 30% too narrow, by our tests."], "caution": "Some of these results are doubtful; see the notes after them.", "structure": {"cell": {"a": 7.756, "b": 5.769, "c": 18.067, "beta": 92.02}, "sites": [["Ba", "2e", 0, 0.2347, 0.25], ["Ba", "2f", 0.5, 0.1926, 0.25], ["Ba", "4g", 0.0276, 0.2475, 0.5884], ["Ba", "4g", 0.4987, 0.2533, 0.5806], ["Sc", "4g", 0.2515, 0.2496, 0.4114], ["Al", "4g", 0.2226, 0.2581, 0.7715], ["Al", "4g", 0.2492, 0.2485, 0.0535], ["O", "2e", 0, 0.7205, 0.25], ["O", "4g", 0.0563, 0.2597, 0.1037], ["O", "4g", 0.2366, 0.0038, 0.4965], ["O", "4g", 0.238, 0.4933, 0.9923], ["O", "4g", 0.2444, 0.023, 0.8347], ["O", "4g", 0.2658, 0.4843, 0.3213], ["O", "4g", 0.3174, 0.1839, 0.6902], ["O", "4g", 0.4674, 0.251, 0.0889]], "relaxed_in": "r²SCAN", "starting_structure": "a guess, made by putting other elements into another crystal's structure, and relaxing or resizing it with learned potentials"}, "values": {"host_band_gap_eV": 5.37, "stable_charges": [-1], "further_charges_may_be_stable": true, "transition_levels": [], "formation_energy_with_fermi_level_at_valence_band_top_eV": {"-1": 2.14}, "formation_energy_with_fermi_level_in_mid_gap_eV": -0.55, "growth_for_these_energies": {"favours_the_defect": "most", "chemical_potentials_from_elements_at_0_K_eV": {"Mg": -4.85, "Sc": -8.45}, "in_equilibrium_with": ["O₂ gas at 1000 K and 1 bar", "solid Ba₃Al₄O₉ (structure by analogy)", "solid Ba₄Al₂O₇ from the Materials Project", "solid MgO from the Materials Project"]}}, "ground_state": {"method": "r²SCAN", "program": "our DFT code", "energy_above_hull_meV_per_atom": 0, "magnetic_order": "none"}, "notes_on_the_results": {"notes": ["Aligned by the mean electrostatic potential, HSE06's valence-band top lies 0.77 eV below r²SCAN's, and its conduction-band bottom 0.29 eV above r²SCAN's, whose gap is 4.32 eV with the supercell's settings. Unless it is said below, a deep level stays put while those edges move, so its depth changes by that edge's shift.", "The formation energies and levels are from single points in our DFT code with r²SCAN, at the same k-point, on the structures that VASP relaxed: the perfect cell's and the defect's at charges of +1, 0 and −1, and also as the trapped hole distorts it. The elements' energies are our DFT code's too, as the chemical potentials are. The structures, the spins, the orbitals that decide which states count and the relaxation that follows a capture are VASP's. So are r²SCAN's own gap and band edges above, and the energy by which the perfect crystal traps a carrier, which therefore compares only roughly with the energies here.", "It isn't known whether the defect can turn positive.", "At a charge of −1, it has 5 O at 2.07 to 2.19 Å, where Sc had 6 O at 2.09 to 2.39 Å (of which 1 O is now 2.71 Å away). At a charge of 0 the defect has the localised hole. 75% of its orbital is on one O, with 14% in all on two more O nearby. The first O's bond to Al, of 1.74 Å, lengthens by 0.04 Å, and its 3 bonds to Ba, of 2.61 to 2.91 Å, lengthen by between 0.10 and 0.13 Å. Farther out, one O at 3.48 Å moves most, by 0.25 Å inwards.", "At a charge of +1 it or the atoms near it can rearrange, but the best such structure that was found misses being stable by 0.00 eV where it comes nearest: it has 5 O at 1.91 to 2.20 Å, where Sc had 6 O at 2.09 to 2.39 Å (of which 1 O is now 3.22 Å away), and lies 0.5 Å off the site, and one O atom has moved 1.2 Å off its site, and two O have formed a bond of 1.53 Å.", "The following capture's numbers are only for information, and aren't settled, since the energy of one of its two charges isn't. At a charge of 0 the defect can capture an electron from the conduction-band bottom, which frees 4.39 eV. The atoms then move, by 3.2 amu^½ Å in mass-weighted distance, and give 1.03 eV to phonons, so the emission peaks at 3.36 eV. Of that relaxation, 0.29 eV is the correction for the cell's size, mostly for the ions' polarisation beyond it. The motion and its forces are only those within the cell. By the forces that set off that motion, the phonons' mean energy is 59 meV, and so the Huang–Rhys factor is 18. That makes the band 0.58 eV wide at half its height in the cold, and 0.64 eV at 300 K. The two states' parabolas cross 2.7 eV up, which is the classical barrier to capture without light. Any error in HSE06's gap passes into these energies.", "A hole traps itself beside it by 0.99 eV, and in the perfect crystal by 0.86 eV, both by VASP, so the defect hardly binds it, and the energy and levels at a charge of 0 aren't counted.", "These numbers aren't settled, and are only for information. With the Fermi level at the valence-band top, the formation energy came out at 1.16 eV at a charge of +1 and 1.16 eV at 0. A localised carrier's energy is from an orbital of the distorted cell without it, and moves with its band edge from r²SCAN to HSE06. Counted from the valence-band top, the runs put the level (0/−1) at 0.98 eV.", "O₂ is taken as no richer than at 1000 K and 1 bar, and all else is at 0 K. With the Fermi level less than 3.23 eV below the conduction-band bottom its energy is below zero, so it would form until it had pushed the Fermi level back.", "Only the nearest neighbours are listed, so longer bonds may be left out. HSE06 often makes so wide a gap too narrow, by a few tenths of an eV or, in the widest, by over 2 eV, so levels may lie further from one edge or both than is given, and one just inside the true gap may be missed. The edges' error also passes into the formation energies of charged states, and of those with a shallow or localised carrier."]}, "run_times": {"this_property": ["Our DFT code, r²SCAN single point (54 atoms, 12 k-points): 7 s on 16 vCPUs (AMD EPYC).", "Our DFT code, HSE06 single point with band energies (54 atoms, 8 k-points, bands at 1 k-point): 4.2 min on 32 vCPUs (Intel Xeon).", "Our DFT code, r²SCAN single point with band energies (54 atoms, 30 k-points, bands at 4 k-points): 17 s on 16 vCPUs (Intel Xeon).", "Our DFT code, r²SCAN DFPT Γ-point phonons, permittivity and Born charges with their ground state (54 atoms, 12 k-points, further k-points of its own for the field's response): 2.6 min on 16 vCPUs (AMD EPYC).", "pydefect, finite-size charge corrections, 20 runs: 2 to 9 s each on 4 vCPUs, summing to 73 s.", "Our DFT code, r²SCAN single point, 5 runs (108 atoms, 1 k-point): from 25 s to 70 s (spin-polarised) on 4 vCPUs, summing to 3.5 min.", "Our DFT code, r²SCAN single point with band energies (54 atoms, 30 k-points, bands at 12 k-points): 3.6 min on 4 vCPUs (Intel Xeon).", "Its runs, timed or not, include those on the perfect crystal, and any on an element, but not those behind its hull of competing phases."]}}